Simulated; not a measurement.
{"formula": "In3AsTe3", "space_group": "Cm", "property": "point defect", "of": {"defect": "Te vacancy", "site_is_one_of": [["Te", "2a", 0.1902, 0, 0.1027], ["Te", "2a", 0.6894, 0, 0.5347], ["Te", "2a", 0.9116, 0, 0.3126]]}, "method": {"name": "r²SCAN+rVV10 supercell at one k-point, searched from several starting structures in PBEsol, corrected for its size, and set against HSE06's band edges", "program": "VASP 6.6.1, with our DFT code for the band edges and the permittivity, and pydefect 0.10.1 for the correction", "known_error": "Seven anion vacancies' levels were 0.6 eV from measured ones on average; formation energies were 0.5 eV off for Schottky and Frenkel pairs, nearly all in halides, and a like calculation of neutral oxygen vacancies was 0.8 eV off."}, "notes": ["Only the nearest neighbours are listed, so longer bonds may be left out.", "The remaining notes are on the crystal's structure and ground state.", "The ground state's two gaps alone don't show whether spin–orbit coupling has inverted the bands."], "caution": "Some of these results are doubtful; see the notes after them.", "structure": {"cell": {"a": 14.467, "b": 4.343, "c": 7.574, "beta": 99.51}, "sites": [["In", "2a", 0, 0, 0], ["In", "2a", 0.2426, 0, 0.774], ["In", "2a", 0.4942, 0, 0.5207], ["As", "2a", 0.4293, 0, 0.8245], ["Te", "2a", 0.1902, 0, 0.1027], ["Te", "2a", 0.6894, 0, 0.5347], ["Te", "2a", 0.9116, 0, 0.3126]], "relaxed_in": "r²SCAN+rVV10", "starting_structure": "a calculated one, made by putting other elements into a structure from the Materials Project or the Crystallography Open Database and relaxing it with the learned potential PET-OMat"}, "values": {"stable_charges": null, "transition_levels": null, "formation_energy_with_fermi_level_at_valence_band_top_eV": null, "formation_energy_with_fermi_level_in_mid_gap_eV": null}, "ground_state": {"method": "r²SCAN+rVV10", "program": "our DFT code", "energy_above_hull_meV_per_atom": 9, "magnetic_order": "none"}, "notes_on_the_results": {"notes": ["Charges from +4 to −2 were calculated, in a supercell of 56 atoms whose images lie 11.5 Å apart. There, at one mean-value k-point, away from Γ, VASP relaxed 23 defect structures with PBEsol, and then, with r²SCAN+rVV10, the best at each charge that the defect held. A relaxation stops, often at its first step in the second functional, once it is predicted to gain under 4 meV more in the first or 8 meV in the second, and that gain is counted. One that runs out of steps may have up to 50 meV left. The size correction (after Kumagai and Oba) uses a static permittivity of 11.9 to 15.0 by axis, from our DFT code's perturbation theory with r²SCAN. That functional gives this crystal a direct gap of only 0.13 eV, so the permittivity is a rough one, from a coarse k-mesh that avoids the points of high symmetry.", "The band edges are HSE06's, by our DFT code, 0.5 eV apart. Aligned by the mean electrostatic potential, HSE06's valence-band top lies 0.22 eV below r²SCAN+rVV10's, and its conduction-band bottom 0.14 eV above r²SCAN+rVV10's, whose gap is 0.09 eV with the supercell's settings. These values leave out spin–orbit coupling, which narrows the ground state's gap by 0.05 eV. Unless it is said below, a deep level stays put while those edges move, so its depth changes by that edge's shift.", "The defect's levels aren't settled, since at a charge of +4 and +3 the whole cell rearranged. Started from the same rearrangement, the perfect supercell gains nothing that matters in PBEsol, so the rearrangement is the defect's own, and reaches too far for this cell.", "The study goes on without counting those runs of the defect, so none of the numbers below is settled. That leaves no calculated state at a charge of +4 and +3, though one there may be stable. It may lie far lower, so any formation energy below may be far too high, and any charge beyond those that were calculated is a guess. As the Fermi level rises through the gap, the defect's charge goes from +1 to 0. (+1/0) lies 0.10 eV above the valence-band top and 0.36 eV below the conduction-band bottom.", "At a charge of +1, with one unpaired electron and 81% of the atoms' spin on two Te, its 3 nearest In (at first 2.81 to 2.85 Å away) move by up to 0.5 Å outwards and 0.7 Å inwards. At a charge of 0, one In atom nearby moves 1.0 Å towards the site, and then has 1 As at 2.81 Å, 2 Te at 3.00 Å and 2 In at 3.26 to 3.33 Å.", "Formation energy, not settled: 1.52 eV with the Fermi level in mid-gap (1.42 eV at the valence-band top and 1.52 eV at the conduction-band bottom), under the conditions of growth that favour the defect most, with a chemical potential, counted from the element at 0 K, of −0.28 eV for Te, in equilibrium with solid In₂Te₃ from our own calculations and solid In₇Te₁₀ from the Materials Project. Under the conditions that favour it least, it costs 0.06 eV more. These energies put the crystal 9 meV per atom above its competing phases of other formulas, which is within the functional's error, so it is taken as level with them, which narrows the chemical potentials' range or fixes them.", "At a charge of +4 and +3 at least one starting structure didn't settle, or rearranged the whole cell, and is left out. It didn't settle on every site, so a lower one may have been missed.", "These further numbers aren't settled. States at a charge of +4 and +3 aren't counted, since the whole cell rearranged. If they are counted, then by r²SCAN+rVV10's own states, at +4, +3, +2, +1, 0, −1 and −2, the uncounted state at a charge of +4 misses being stable by 0.08 eV, and the uncounted state at a charge of +3 misses being stable by 0.08 eV.", "The remaining notes are on the crystal's structure and ground state.", "In r²SCAN+rVV10, a gap as narrow as this crystal's is often half the real one, or less."]}, "run_times": {"this_property": ["Our DFT code, r²SCAN single point, 2 runs (7 atoms): 5 s (48 k-points) and 30 s (160 k-points) on 4 vCPUs.", "Our DFT code, r²SCAN single point with band energies, 4 runs (7 atoms): from 11 s (96 k-points, bands at 5 k-points) to 34 s (96 k-points, bands at 141 k-points) on 4 vCPUs, summing to 91 s.", "Our DFT code, HSE06 single point (7 atoms, 72 k-points): 97 s on 16 vCPUs (AMD EPYC).", "Our DFT code, HSE06 single point with band energies (7 atoms, 72 k-points, bands at 5 k-points): 97 s on 16 vCPUs (AMD EPYC).", "Our DFT code, r²SCAN DFPT permittivity and Born charges with their ground state (7 atoms, 36 k-points): 9.1 min on 4 vCPUs (Intel Xeon Platinum 8259CL).", "Our DFT code, r²SCAN DFPT Γ-point phonons with their ground state (7 atoms, 36 k-points): 26 min on 4 vCPUs (Intel Xeon 6975P-C).", "pydefect, finite-size charge corrections, 26 runs: 2 to 3 s each on 4 vCPUs, summing to 61 s.", "Its runs, timed or not, include those on the perfect crystal, and any on an element, but not those behind its hull of competing phases."]}}